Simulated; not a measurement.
{"formula": "KTiIO6", "space_group": "P312", "property": "orbital make-up of the electronic states", "method": {"name": "r²SCAN, with Löwdin's projections of the states", "program": "our DFT code", "known_error": "In our tests on 61 crystals, our DFT code and VASP agreed within 0.05 eV on a centre and 1 point on a share nine times in ten, but another choice of orbitals often changes a share by 10 to 60% of itself, and typically moves a centre by 0.1 eV, or by 0.3 for an early metal's d and 0.7 for a metal's p."}, "notes": ["Our DFT code projects the states on free atoms' orbitals, made orthogonal by Löwdin's method, and our own script averages over energy, so counts and shares are approximate.", "A shell's centre is the mean energy of the middle 80% of its filled states, over all its element's atoms, and its marks are the means around their 10% and 90% points. Its count includes its share of the bonds, so a formally empty shell has one too.", "What a shell has below the lowest energy that is counted, as in the 2s bands of N, O and F, is left out, so its count can be short.", "Energies are from the valence-band top, and states are counted down to −12 eV, or −17 for K 3p. A shell may have gaps between its marks, so its centre is a mean and needn't be a level. Weight in a distant band can pull a mark far out, and the centre too.", "The shares of the highest filled and the lowest empty state are means over any states that are degenerate with them. Those within 0.3 eV can differ, since a flatter band nearby can outweigh that state.", "The rest of the states lies in shells that aren't named, such as most elements' outer s, or in no orbital, as between the atoms. Most metals' empty p shells aren't projected on, so their neighbours' counts and shares take in part of that weight.", "These states are calculated without spin–orbit coupling, which would split I 5p.", "The remaining notes are on the crystal's structure and ground state.", "The gap in r²SCAN is typically 20 to 30% too narrow, by our tests."], "values": {"filled_shells": {"K 3p": {"electrons_per_atom": 6.0, "centre_eV": -10.14, "lower_mark_eV": -10.4, "upper_mark_eV": -9.8}, "Ti 3d": {"electrons_per_atom": 1.9, "centre_eV": -2.57, "lower_mark_eV": -5.5, "upper_mark_eV": -0.8}, "I 5p": {"electrons_per_atom": 1.4, "centre_eV": -5.62, "lower_mark_eV": -5.8, "upper_mark_eV": -4.9}, "O 2p": {"electrons_per_atom": 4.9, "centre_eV": -1.9, "lower_mark_eV": -5.1, "upper_mark_eV": -0.4}}, "shares_within_0.3_eV_of_the_valence_band_top_percent": {"O 2p": 97, "Ti 3d": 1, "the rest": 2}, "shares_within_0.3_eV_of_the_conduction_band_bottom_percent": {"Ti 3d": 49, "O 2p": 27, "the rest": 24}, "shares_of_the_highest_filled_state_percent": {"O 2p": 98, "the rest": 1}, "shares_of_the_lowest_empty_state_percent": {"Ti 3d": 47, "O 2p": 26, "the rest": 27}}, "structure": {"cell": {"a": 5.17, "c": 5.934}, "sites": [["K", "1a", 0, 0, 0], ["Ti", "1d", "1/3", "2/3", 0.5], ["I", "1f", "2/3", "1/3", 0.5], ["O", "6l", 0.3924, 0.0124, 0.6803]], "relaxed_in": "r²SCAN", "starting_structure": "a calculated one, made by putting other elements into a structure from the Materials Project or the Crystallography Open Database and relaxing it with the learned potential PET-OMat"}, "ground_state": {"method": "r²SCAN", "program": "our DFT code", "energy_above_hull_meV_per_atom": 12, "magnetic_order": "none"}, "notes_on_the_results": {"notes": ["The highest energy at which K 3p holds most of the states is −9.89 eV, with no empty range between that and the next filled states."]}, "run_times": {"this_property": ["Our DFT code, r²SCAN single point with density of states (9 atoms, 180 k-points, 1,690-point k-mesh for the density of states): 22 s on 16 vCPUs (Intel Xeon)."]}}